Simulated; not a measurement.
{"formula": "CuZnAl2", "space_group": "R-3m", "property": "orbital make-up of the electronic states", "method": {"name": "r²SCAN, with Löwdin's projections of the states", "program": "our DFT code", "known_error": "In our tests on 61 crystals, our DFT code and VASP agreed within 0.05 eV on a centre and 1 point on a share nine times in ten, but another choice of orbitals often changes a share by 10 to 60% of itself, and typically moves a centre by 0.1 eV, or by 0.3 for an early metal's d and 0.7 for a metal's p."}, "notes": ["Our DFT code projects the states on free atoms' orbitals, made orthogonal by Löwdin's method, and our own script averages over energy, so counts and shares are approximate.", "A shell's centre is the mean energy of the middle 80% of its filled states, over all its element's atoms, and its marks are the means around their 10% and 90% points. Its count includes its share of the bonds, so a formally empty shell has one too.", "In our tests against measurement (in arXiv:1505.05245 and arXiv:2007.11150), r²SCAN put the d states of Zn and Cd 1.6 to 3.2 eV too high.", "Energies are from the Fermi level, and states are counted down to −12 eV, or −17 for Zn 3d and Al 3p. A shell may have gaps between its marks, so its centre is a mean and needn't be a level. Weight in a distant band can pull a mark far out, and the centre too.", "Densities of states are of both spins, and are converged to about 5%, except beside narrow peaks and in dips. Those at the Fermi level are averaged over about 0.1 eV, so beside a steep edge they take in its tail."], "caution": "Some of these results are doubtful; see the notes after them.", "structure": {"cell": {"a": 2.832, "c": 24.777}, "sites": [["Cu", "3a", 0, 0, 0], ["Zn", "3b", 0, 0, 0.5], ["Al", "6c", 0, 0, 0.2541]], "relaxed_in": "r²SCAN", "starting_structure": "a calculated one from the Alexandria database"}, "values": {"filled_shells": {"Cu 3d": {"electrons_per_atom": 9.7, "centre_eV": -3.85, "lower_mark_eV": -4.9, "upper_mark_eV": -2.8}, "Zn 3d": {"electrons_per_atom": 9.9, "centre_eV": -7.97, "lower_mark_eV": -8.4, "upper_mark_eV": -7.5}, "Al 3p": {"electrons_per_atom": 2.6, "centre_eV": -4.38, "lower_mark_eV": -8.7, "upper_mark_eV": -0.9}}, "states_at_the_fermi_level_per_eV_per_atom": 0.26, "mean_states_per_eV_per_atom_in_ranges_from_the_fermi_level": {"−1.5 to 0 eV": 0.31, "−0.3 to 0 eV": 0.27, "0 to 0.3 eV": 0.28, "0 to 1.5 eV": 0.29}, "shares_at_the_fermi_level_percent": {"Al 3p": 40, "Cu 3d": 8, "Zn 3d": 1, "the rest": 51}, "states_at_the_fermi_level_per_eV_per_atom_of_its_element": {"Cu 3d": 0.085, "Zn 3d": 0.01, "Al 3p": 0.21}}, "ground_state": {"method": "r²SCAN", "program": "our DFT code", "energy_above_hull_meV_per_atom": 107, "magnetic_order": "none"}, "notes_on_the_results": {"notes": ["Within 1.5 eV of the Fermi level the density of states, per eV and atom and averaged over about 0.1 eV, is highest (0.40) at −1.40 eV. Within 1.5 eV of the Fermi level it is lowest (0.26) at the Fermi level.", "The rest of the states lies in shells that aren't named, such as most elements' outer s, or in no orbital, as between the atoms. At the Fermi level it is so large that the named shells are a poor description. Most metals' empty p shells aren't projected on, so their neighbours' counts and shares take in part of that weight."]}, "run_times": {"this_property": ["Our DFT code, r²SCAN single point with density of states (4 atoms, 14×14×14 k-mesh, 27×27×27 k-mesh for the density of states): 15 s on 16 vCPUs (AMD EPYC)."]}}